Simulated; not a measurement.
{"formula": "B2CS", "space_group": "I-42d", "property": "second-order optical susceptibility", "method": {"name": "r²SCAN perturbation theory to third order, for the electrons at low frequency with the ions held", "program": "The DFT code, with our own scripts for the figures over directions", "known_error": "In our tests on 17 crystals with gaps over 1.5 eV in r²SCAN, a main entry was typically 15% from the one measured with infrared light and at worst 3 times it, in NaNO₂, and small entries were far rougher."}, "notes": ["The response has local fields but no excitons, and keeps r²SCAN's own gap, which is about 1.6 eV on its k-mesh, though a mesh can miss the band edges.", "d is half of χ⁽²⁾, in Voigt's notation with x, y and z along a, b and c. Symmetry, and Kleinman's at low frequency, gives the entries that aren't listed, and all change sign in the inverted crystal.", "A powder's d is Kurtz and Perry's root mean square over orientations, which ignores phase matching. The largest d is a size, without its sign.", "Miller's ratio is the powder's d over the cube of the mean linear susceptibility.", "A direction in square brackets is a lattice vector's.", "The remaining notes are on the crystal's structure and ground state.", "The gap in r²SCAN is typically 20 to 30% too narrow, by our tests."], "structure": {"cell": {"a": 4.149, "c": 8.201}, "sites": [["B", "8d", 0.1853, 0.25, 0.125], ["C", "4a", 0, 0, 0], ["S", "4b", 0, 0, 0.5]], "relaxed_in": "r²SCAN", "starting_structure": "a calculated one from the Alexandria database"}, "values": {"powder_d_pm_per_V": 5.48, "largest_d_with_pump_and_harmonic_polarised_alike_pm_per_V": 7.48, "light_polarised_for_that_d": "along [221]", "d_pm_per_V": {"d14": -6.48}, "refractive_indices_for_light_polarised": {"across c": 2.765, "along c": 2.647}, "miller_ratio_pm_per_V": 0.021}, "ground_state": {"method": "r²SCAN", "program": "dft", "energy_above_hull_meV_per_atom": 75, "magnetic_order": "none"}, "run_times": {"this_property": ["r²SCAN DFPT Raman tensors and χ⁽²⁾ with their ground state (8 atoms, 6×6×6 k-mesh, 11×11×11 k-mesh for the density and further k-points of its own for the field's response): 68 s on 16 vCPUs (AMD EPYC)."]}}